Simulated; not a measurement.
{"formula": "PdAuF4", "space_group": "C2/c", "property": "Bader charges", "method": {"name": "r²SCAN, with Bader's analysis of the density", "program": "our DFT code", "known_error": "In our tests on over 100 crystals, our DFT code's and VASP's mean charges of an element differed by 0.01 e in the median, and by about 0.3 e at most, in perchlorates, where our DFT code's match a calculation with all the electrons."}, "notes": ["A Bader charge is not an oxidation state: in a salt it's usually smaller, and in an alloy it also counts how the atoms share the space.", "Our own script averages the atoms' charges, and gives any maximum of the density on a bond between two like atoms of a non-metal or metalloid to those atoms.", "Electrons between the atoms, as in an electride, count as an atom's unless the density has a maximum there.", "The values leave out spin–orbit coupling.", "The remaining notes are on the crystal's structure and ground state.", "Without a U, r²SCAN can turn an insulating oxide or halide with moments into a metal.", "r²SCAN can give a metal moments that are too large, or that the real one lacks, and can choose the wrong order."], "structure": {"cell": {"a": 7.008, "b": 12.857, "c": 5.419, "beta": 128.07}, "sites": [["Pd", "4e", 0, 0.3109, 0.25], ["Au", "4a", 0, 0, 0], ["F", "8f", 0.1842, 0.4237, 0.2124], ["F", "8f", 0.1992, 0.1993, 0.249]], "relaxed_in": "r²SCAN", "starting_structure": "a calculated one from the Alexandria database"}, "values": {"mean_charges_e": {"Pd": 1.53, "Au": 0.81, "F": -0.58}, "mean_basin_volumes_Å3": {"Pd": 13.3, "Au": 21.4, "F": 14.6}}, "ground_state": {"method": "r²SCAN", "program": "our DFT code", "energy_above_hull_meV_per_atom": 95, "magnetic_order": "antiferromagnetic"}, "notes_on_the_results": {"notes": ["The basins leave out 3% of the cell, where the density is under 0.001 electrons per bohr³."]}, "run_times": {"this_property": ["Our DFT code, r²SCAN single point with Bader charges (24 atoms, 240 k-points, spin-polarised): 2.1 min on 16 vCPUs (AMD EPYC)."]}}